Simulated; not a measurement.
{"formula": "PaNpVO6", "space_group": "P-31c", "property": "effective masses", "method": {"name": "r²SCAN without spin–orbit coupling or phonons, as the bare bands' conductivity masses, averaged over each edge's carriers at 300 K", "program": "The DFT code and BoltzTraP2 26.3.1"}, "notes": ["A carrier's mass is the harmonic mean over directions.", "The distance to the next band is the least at one k-point, among the states within 0.1 eV of the edge.", "A density-of-states mass is that of one band with both spins which would hold as many carriers.", "The moments are held in their order, which a real crystal may have lost at 300 K. Another order, even of nearly the same energy, can halve or double a heavy mass.", "In reality an actinide's 5f bands are much changed by spin–orbit coupling and by correlation, which are left out, so the figures for any edge that is made of them are only a rough guide.", "The remaining notes are on the crystal's structure and ground state.", "Few compounds of Pa have been made, so a missing competing phase is likelier than usual.", "A partly filled 5f shell has several states in r²SCAN, and a calculation can end in one that is up to 0.1 eV per atom above the lowest, with another gap and another ranking of the magnetic orders.", "The ground state's moments on neptunium are the spins alone, without the orbital moments that spin–orbit coupling brings. The real moments on neptunium, and their order, may be quite different, or they may vanish.", "r²SCAN puts the filled 5f levels of neptunium too high and the empty ones too low, so the real gap may be much wider than r²SCAN's, as it was by 1.5 to 2 eV in our tests of three dioxides.", "r²SCAN can choose the wrong magnetic order, or give one to a crystal that really has none."], "caution": "Some of these results are doubtful; see the notes after them.", "structure": {"cell": {"a": 5.432, "c": 9.634}, "sites": [["Pa", "2c", "1/3", "2/3", 0.25], ["Np", "2b", 0, 0, 0], ["V", "2d", "2/3", "1/3", 0.25], ["O", "12i", 0.0235, 0.3549, 0.6354]], "relaxed_in": "r²SCAN", "starting_structure": "a calculated one from the Alexandria database"}, "values": {"electron_mass_mₑ": 2.8, "electron_masses_by_direction_mₑ": {"in the ab plane": 2.9, "along c": 2.7}, "electron_density_of_states_mass_mₑ": 1.8, "effective_density_of_conduction_states_at_300_K_per_cm3": 5.8e+19, "conduction_bottom_at": "Γ", "distance_to_the_next_conduction_band_of_its_spin_eV": 0.09, "distance_to_the_conduction_bottom_of_the_other_spin_eV": 0.97, "hole_mass_mₑ": 3.6, "hole_masses_by_direction_mₑ": {"in the ab plane": 4.0, "along c": 3.0}, "hole_density_of_states_mass_mₑ": 3.3, "effective_density_of_valence_states_at_300_K_per_cm3": 1.5e+20, "valence_top_at": "Γ", "distance_to_the_next_valence_band_of_its_spin_eV": 0.0, "distance_to_the_valence_top_of_the_other_spin_eV": 2.03}, "ground_state": {"method": "r²SCAN", "program": "dft", "energy_above_hull_meV_per_atom": 117, "magnetic_order": "ferromagnetic"}, "notes_on_the_results": {"notes": ["Two bands of one spin meet at the valence top, to within 5 meV.", "The gap of these bands, 0.36 eV, is well under HSE06's, 2.22, so their edges may be other states than the real ones, or have other shapes.", "The real crystal may be a metal, without these band edges.", "The remaining notes are on the crystal's structure and ground state.", "The gap depends on the magnetic order: on the k-points of the final runs in r²SCAN, an order with opposed spins at +11.4 meV per Np or V atom has a gap about 0.4 eV wider than the given order's."], "on_the_method": {"known_error": "We have no test on magnets or on bands as narrow as its holes', whose masses depend strongly on the functional, and whose real carriers often hop as small polarons."}}, "run_times": {"this_property": ["r²SCAN single point with band energies, 5 runs (18 atoms, 192 k-points, spin-polarised): from 51 s (bands at 40 k-points) to 1.9 min (bands at 80 k-points) on 16 vCPUs (Intel Xeon), summing to 7.5 min.", "BoltzTraP2, band interpolation and Boltzmann transport (18 atoms, 6 bands, 142 irreducible k-points): 5 s on 4 vCPUs (Intel Xeon).", "Together these used 2.0 vCPU-hours."]}}